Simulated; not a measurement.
{"film": "amorphous In–Ga oxide (In:Ga = 1:1)", "defect": "one N in place of an O", "series": "N atoms in place of O in amorphous In–Ga oxide (In:Ga = 1:1), from site to site", "method": "Plane-wave PAW DFT in our DFT code, at the one k-point (¼, ¼, ¼) and at the film's own fixed lattice. r²SCAN found the structures, with the middle of a smooth cutoff at 330 eV in the searches and then at 540 eV. HSE06, DD-PBE0 and HISS are single points at those structures, at 510 eV. DD-PBE0 has 1/ε∞ = 0.275 of exact exchange, by the film's calculated ε∞, and HISS is a double range-separated hybrid. An even number of electrons was relaxed without spin, and then tested for a lower magnetic state in r²SCAN, but not in the hybrids. \"HSE06, relaxed\" is no single point, but has each structure converged again in HSE06. At each charge DFT relaxed starting structures about the site. Where a first round of those gave a form of the wanted sort, with an even number of electrons, a learned potential proposed more. The lowest form of that sort was taken, which needn't be the lowest in the cell. Where hops were searched, it then settled, step by step, into any lower minimum that it reaches with its charge kept, either over less than 0.2 eV or, if that minimum is no hop away, by a way no higher than its lowest hop. The film wasn't annealed about it. At −1 it's the ion N³⁻ at the chosen O's site, or within 2.5 Å of it. At 0 that N has one hole, and at +1 it's bonded to a neighbouring O, wherever the two then lie. A lone N with two holes, or one that is bonded to several O, wasn't searched. A single hole counts as trapped if two atoms have at least 0.45 of its spin in r²SCAN, by Hirshfeld's moments. r²SCAN tends to spread a hole, and to distort the film too little about it. It may find none where a hybrid would, and the hybrids' single points may bind one too weakly. That, or a missed form, would make the correlation energy U too low. A formation energy has the Fermi level at the same method's conduction edge, counts N from ½N₂ and O from ½O₂ at rest, and has Kumagai and Oba's correction for a charge's images. A level (q/q′) is the Fermi level at which those charges' lowest forms tie. Unless they say otherwise, levels are counted from the same method's conduction edge in the perfect cell, with its atoms at rest, so a positive one is in the band. The valence edge is that cell's highest filled level, and a level under it means that the holes would rather be in the band. Two charges' forms may lie at different places, and what is calculated from both then includes the energy of that move. The edges are from a 2×2×2 mesh through Γ. Electrons that spread over more than a quarter of the atoms are the band's, and give no value. Atoms' charges and spins, lengths and harmonic wavenumbers are r²SCAN's, the last with all but the defect's own atoms held. A free energy adds the ideal gases, those atoms' modes and an O₂'s spin states, less the chosen O's three modes for each O of the film that those atoms include or replace, and no other change in the film's vibrations or edges. To see whether the glass itself had relaxed, each of r²SCAN's forms was undone and relaxed, which can miss a gain. A form one hop away wasn't, and may include one. It's the end of a hop that was recorded, and others may end lower. In, Ga and Zn count as bonded to O, F or N within 2.65, 2.35 and 2.5 Å, and to Cl within 0.35 more. Two anions are bonded within 2.1 Å, or 2.3 with Cl. A metal's count of O leaves out an added O₂. Its bond to O is broken or made if it passes that length by 0.15 Å on both sides. Coordinates are in Å from the middle of the defect's anions, or from the O that has most of a lone hole, as are a form's distances to the chosen site and to other forms. The film's change leaves out any atom that is added or taken out, with its bonds.", "film's_making": "The film is modelled by 8 cubic, periodic and stoichiometric cells of 180 atoms, with no surface and no hydrogen of their own. A learned potential cooled each from a melt, at 10 K/ps from 1,900 to 700 K, at no pressure. r²SCAN relaxed the cells to zero pressure, though a cube keeps a shear stress of about 1 GPa, and aged them: it put a vacancy (neutral, and +2) or a proton at each O, or a hydride beside each metal atom, relaxed, undid that and relaxed again, and kept any form that was over 0.04 eV lower with no O–O or metal–metal bond. A wider search can still find lower ones. A sputtered or ALD film isn't made so, and its structure may differ.", "known_errors": "At 30 sites of ten such defects in three compositions, r²SCAN's search was repeated with up to twice the starts and other random shakes. Of their 55 forms, 51 kept their energy within 0.05 eV. The other four differed by 0.3 to 0.5 eV (20 to 35% of r²SCAN's mean gap), two each way, so a search can miss a lower form. In cells four times as large, relaxed again in r²SCAN at the lower cutoff and with no new search, 55 formation energies moved by 0.13 eV, and 39 levels by 0.12 (root mean squares; both about 9% of that gap). Those of charged added O, of two holes and of two trapped electrons moved by up to 0.5. At the same structures, 16 r²SCAN levels differed in VASP by 0.04 eV, and 47 formation energies by 0.08 (root mean squares; 3 and 6% of that gap). From each method's conduction edge, 27 two-electron levels of added O, and of N, F or Cl in an O's place, lay on average 0.60 eV higher in r²SCAN than in the RPA with G₀W₀'s edge, and 0.42 higher in HSE06 (20 and 14% of G₀W₀'s gap). DD-PBE0's and HISS's differed from the RPA's by 2 and 4% of it (root mean squares).", "lab_check": "No energy or level of this defect in an amorphous film was compared with a measurement, so those and their trends with composition are unchecked. In crystals, the enthalpies of making Zn₃N₂, GaN and InN from their metals' oxides and N₂, with O₂ given off, were compared with measured ones, at 298 K and with r²SCAN's harmonic modes. HSE06's were 8% too low (0.39 eV for each N; a root mean square), which misses our bar of 0.2 eV, DD-PBE0's 8%, r²SCAN's 6% and HISS's 3%. HSE06's changes between metals were off by 22% of the measured changes, within our bar of 50%. In crystalline ZnO, the (0/−1) level's depth under the conduction edge was compared with a measured optical threshold. HSE06's was 45% too shallow (0.95 eV), which misses our bar of 0.3 eV, r²SCAN's 72%, DD-PBE0's 30% and HISS's 27%, though a threshold can overstate a level's depth. There HSE06 puts most of the neutral form's hole on N, as is observed. The level's change between oxides is unchecked. HSE06's gap of amorphous InGaZnO₄ is 21% under measured ones, and DD-PBE0's and HISS's are 8 to 9% over.", "cell": {"atoms": "In36 Ga36 O108", "side_Å": 13.14, "film's_density_g/cm³": 6.02}, "site": "cell 1, site 124 (InGa2), an O that was chosen at random, apart from its cell's others", "that_O_in_the_perfect_film": {"its_metals_(and_how_many_O_each_has)": "Ga at 1.90 Å (4 O), Ga at 1.92 Å (5 O), In at 2.24 Å (6 O)", "Bader_charge_e": -1.3, "electron's_potential_energy_over_the_mean_at_O_eV": -0.16, "atoms_within_3.5_Å_of_it_xyz": "O 0.00 0.00 0.00; Ga -1.07 -1.39 -0.74; Ga -0.08 1.64 -0.99; In 1.94 -0.33 1.07; Ga -0.43 1.49 2.29; O -0.73 2.62 0.78; O 0.43 0.92 -2.69; O -2.20 -0.52 -1.91; O 1.38 1.69 2.07; O 0.03 -2.27 -2.01; O -0.58 -0.16 3.09; O 2.36 -2.20 0.05; O 1.40 2.79 -0.95; O -1.83 -2.70 0.38; O 3.23 0.57 -0.36; O -2.90 -0.66 1.70"}, "cell's_gap_eV": {"r²SCAN": 1.6, "HSE06": 2.63, "DD-PBE0": 3.58, "HISS": 3.61, "HSE06, relaxed": 2.66}, "calculated_static_permittivity_in_the_correction": 12.9, "charges": [{"charge": "+1", "starting_structures": "33", "it_is": "N bonded to an O", "bonds": ["O–N at 1.488 Å"], "its_anions": [{"atom": "O", "its_metals_(and_how_many_O_each_has)": "In at 2.12 Å (6 O), In at 2.24 Å (7 O)", "Bader_charge_e": -0.88}, {"atom": "N", "its_metals_(and_how_many_O_each_has)": "Ga at 1.95 Å (3 O), Ga at 1.95 Å (3 O), In at 2.25 Å (4 O)", "Bader_charge_e": -0.91}], "from_the_chosen_site_Å": 2.33, "film's_change": {"furthest_move": "O by 1.47 Å", "move_over_0.5_Å": "2 O and 1 Ga", "bonds_broken": "2 In–O and 1 Ga–O", "bonds_made": "2 Ga–O"}, "atoms_within_3.5_Å_xyz": "O -0.20 -0.20 0.69; N 0.20 0.20 -0.69; Ga -0.10 2.08 -0.24; Ga -1.16 -0.51 -1.89; In 2.39 -0.21 -1.01; In 0.60 -1.72 1.92; In -2.17 0.33 1.62; O -2.64 -0.30 -0.69; O -1.39 2.30 1.12; O 2.31 -1.87 0.51; O 1.50 2.79 0.08; O -0.78 -3.10 1.01; O -1.66 -2.33 -1.77", "its_own_atoms'_wavenumbers_cm⁻¹": [859, 625, 580, 474, 330, 210], "formation_energy_eV": {"r²SCAN": 4.94, "HSE06": 4.85, "DD-PBE0": 5.24, "HISS": 5.26, "HSE06, relaxed": 4.88}, "of_which_the_images'_correction_in_r²SCAN_eV": 0.09, "to_add_for_a_free_energy_eV": {"against": "1 bar of N₂ and 0.2 bar of O₂", "100 °C": -0.05}}, {"charge": "0", "starting_structures": "7, of which 1 shared their charge with a band, or had no bond to hold it", "its_anions": [{"atom": "N", "its_metals_(and_how_many_O_each_has)": "Ga at 1.96 Å (3 O), Ga at 1.97 Å (4 O), In at 2.24 Å (5 O)", "Bader_charge_e": -1.13, "spin": 0.82}], "atoms_with_at_least_0.1_of_the_hole's_spin": [{"atom": "N", "its_metals_(and_how_many_O_each_has)": "Ga at 1.96 Å (3 O), Ga at 1.97 Å (4 O), In at 2.24 Å (5 O)", "Bader_charge_e": -1.13, "spin": 0.82, "is_the_defect's_own_atom": true}], "from_the_chosen_site_Å": 0.08, "film's_change": {"furthest_move": "O by 0.15 Å"}, "atoms_within_3.5_Å_xyz": "N 0.00 0.00 0.00; Ga -1.17 -1.39 -0.72; Ga -0.13 1.72 -0.95; In 1.91 -0.30 1.13; O 0.39 0.97 -2.66; O -0.80 2.67 0.84; Ga -0.45 1.64 2.41; O -0.04 -2.23 -1.99; O -2.29 -0.51 -1.90; O -0.61 -0.07 3.09; O 1.33 1.89 2.16; O 2.35 -2.16 0.10; O 3.19 0.63 -0.32; O 1.35 2.86 -0.91; O -1.93 -2.70 0.39; O -2.94 -0.62 1.72", "formation_energy_eV": {"r²SCAN": 4.25, "HSE06": 4.32, "DD-PBE0": 4.32, "HISS": 4.38, "HSE06, relaxed": 4.32}}, {"charge": "−1", "starting_structures": "25", "it_is": "a nitride ion", "its_anions": [{"atom": "N", "its_metals_(and_how_many_O_each_has)": "Ga at 1.94 Å (3 O), Ga at 1.95 Å (4 O), Ga at 2.09 Å (4 O), In at 2.21 Å (5 O)", "Bader_charge_e": -1.57}], "from_the_chosen_site_Å": 0.3, "film's_change": {"furthest_move": "Ga by 0.40 Å"}, "atoms_within_3.5_Å_xyz": "N 0.00 0.00 0.00; Ga -0.98 -1.43 -0.88; Ga 0.02 1.53 -1.21; Ga -0.37 1.10 1.73; In 2.01 -0.49 0.76; O -0.67 2.63 0.50; O 1.39 1.73 1.86; O -0.45 -0.34 2.94; O 0.53 0.80 -2.92; O -2.12 -0.68 -2.14; O 0.13 -2.36 -2.19; O -2.81 -0.79 1.44; O 1.51 2.68 -1.21; O -1.76 -2.85 0.14; O 2.48 -2.36 -0.19; O 3.34 0.44 -0.66", "its_own_atoms'_wavenumbers_cm⁻¹": [635, 565, 446], "highest_filled_Kohn–Sham_level,_where_it's_over_the_valence_edge_and_lies_at_the_defect,_from_the_conduction_edge_eV": {"r²SCAN": -1.3, "HSE06": -2.22, "DD-PBE0": -3.13, "HISS": -3.06, "HSE06, relaxed": -2.29}, "formation_energy_eV": {"r²SCAN": 3.62, "HSE06": 3.41, "DD-PBE0": 3.05, "HISS": 3.25, "HSE06, relaxed": 3.37}, "of_which_the_images'_correction_in_r²SCAN_eV": 0.1, "to_add_for_a_free_energy_eV": {"against": "1 bar of N₂ and 0.2 bar of O₂", "100 °C": -0.05}}], "between_the_charges'_forms_in_r²SCAN_Å": {"+1 and 0": 2.4, "+1 and −1": 2.1, "0 and −1": 0.4}, "levels_from_the_conduction_edge_eV": {"(+1/−1)": {"r²SCAN": -0.66, "HSE06": -0.72, "DD-PBE0": -1.09, "HISS": -1.0, "HSE06, relaxed": -0.76}, "(+1/0)": {"r²SCAN": -0.68, "HSE06": -0.53, "DD-PBE0": -0.92, "HISS": -0.88, "HSE06, relaxed": -0.56}, "(0/−1)": {"r²SCAN": -0.64, "HSE06": -0.9, "DD-PBE0": -1.27, "HISS": -1.12, "HSE06, relaxed": -0.95}}, "those_levels_over_the_valence_edge_eV": {"(+1/−1)": {"r²SCAN": 0.94, "HSE06": 1.92, "DD-PBE0": 2.48, "HISS": 2.61, "HSE06, relaxed": 1.9}, "(+1/0)": {"r²SCAN": 0.92, "HSE06": 2.11, "DD-PBE0": 2.66, "HISS": 2.73, "HSE06, relaxed": 2.1}, "(0/−1)": {"r²SCAN": 0.96, "HSE06": 1.73, "DD-PBE0": 2.3, "HISS": 2.49, "HSE06, relaxed": 1.71}}, "correlation_energy_U,_the_second_electron's_level_less_the_first's_eV": {"r²SCAN": 0.05, "HSE06": -0.38, "DD-PBE0": -0.35, "HISS": -0.24, "HSE06, relaxed": -0.39}, "stablest_of_these_charges_at_the_conduction_edge,_before_any_hop": {"r²SCAN": "−1", "HSE06": "−1", "DD-PBE0": "−1", "HISS": "−1", "HSE06, relaxed": "−1"}, "those_methods_agree_on_it": true, "notes": ["At charge +1, the film doesn't go back once the defect is undone, but in r²SCAN stays 0.27 eV over where it began."], "note_on_the_runs": "A run of rough relaxations has up to four, with the time of all and the steps of the longest.", "run_times": ["rough r²SCAN relaxations of a search, in our DFT code, 32 runs (180 atoms): 58 to 2,966 s each on 4 vCPUs (AMD EPYC, Intel Xeon).", "relaxations with a learned potential, and not DFT, 2 runs (180 atoms): 3 to 6 s each on one shared H100.", "r²SCAN relaxation and single point, in our DFT code, 4 runs (180 atoms): 402 to 759 s each on 8 vCPUs (Intel Xeon).", "single points in HSE06, DD-PBE0, HISS, with the search for lower states, in our DFT code, 3 runs (180 atoms): 45 to 120 s each on one H100.", "HSE06 relaxation and single point, in our DFT code, 3 runs (180 atoms): 23 to 44 s each on one H100.", "r²SCAN force constants by finite differences, in our DFT code, 3 runs (180 atoms): 254 to 474 s each on 8 vCPUs (AMD EPYC).", "the molecule N₂ in each method, with its modes, in our DFT code (2 atoms): 189 s on 8 vCPUs (AMD EPYC).", "the molecule O₂ in each method, in our DFT code (2 atoms): 256 s on 8 vCPUs (AMD EPYC).", "rough r²SCAN relaxations of a search, in our DFT code (180 atoms): 9 s on one H200.", "r²SCAN relaxation and single point, in our DFT code (180 atoms): 14 s on one H200.", "single points in HSE06, DD-PBE0, HISS, with the search for lower states, in our DFT code (180 atoms): 38 s on one H200.", "HSE06 relaxation and single point, in our DFT code (180 atoms): 20 s on one H200.", "single points in r²SCAN, HSE06, DD-PBE0, HISS, with the search for lower states, in our DFT code (180 atoms): 132 s on one H200.", "single points in HSE06, with the search for lower states, in our DFT code (180 atoms): 41 s on one H200."]}